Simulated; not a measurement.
{"formula": "SrO2", "space_group": "Immm", "property": "spin–orbit splittings at the band edges", "method": {"name": "r²SCAN with spin–orbit coupling", "program": "dft", "known_error": "In our tests on 11 semiconductors with no atom heavier than tellurium, r²SCAN's split-off energies were typically 5% under the measured ones (in Carrier and Wei, arXiv:cond-mat/0403409), while its gaps are usually too narrow, and its spin splittings have had only one test against measurement (Sakano et al., arXiv:1205.3005)."}, "notes": ["The bands, and so the gap, were made self-consistent with spin–orbit coupling, with no atom moved.", "The crystal has an inversion, which with time reversal keeps every level twofold, so no band's spins are split.", "Coordinates of k are in the reciprocal axes of the conventional cell.", "The remaining notes are on the crystal's structure and ground state.", "The gap in r²SCAN is typically 20 to 30% too narrow, by our tests."], "caution": "The crystal's structure or ground state is in some doubt; see the notes after the results.", "values": {"r²SCAN_gap_without_the_coupling_eV": 2.7, "r²SCAN_gap_with_the_coupling_eV": 2.7, "valence_top_at": "zone-boundary point k = (0.5, 0, 0.5)", "conduction_bottom_at": "near k = (0, 0.51, 0)", "valence_spin_splitting_meV": 0, "valence_spin_splitting_coefficient_α_eV_Å": 0, "conduction_spin_splitting_meV": 0, "conduction_spin_splitting_coefficient_α_eV_Å": 0}, "structure": {"cell": {"a": 4.235, "b": 4.402, "c": 4.895}, "sites": [["Sr", "2a", 0, 0, 0], ["O", "4h", 0, 0.17, 0.5]], "relaxed_in": "r²SCAN", "starting_structure": "a calculated one from the Alexandria database"}, "ground_state": {"method": "r²SCAN", "program": "dft", "energy_above_hull_meV_per_atom": 23, "magnetic_order": "none"}, "notes_on_the_results": {"notes": ["Without the coupling, neither edge is a threefold level that lies clear of the other bands, so no split-off energy is given.", "The remaining notes are on the crystal's structure and ground state.", "The crystal lies 23 meV per atom above another structure of this formula, one from OQMD in space group C2/c.", "Another structure of this formula, a measured one (COD 1010114) in space group I4/mmm, lies 13 meV per atom below the crystal."]}, "run_times": {"this_property": ["r²SCAN+SOC single point with band energies (3 atoms, 192 k-points, with a search for the band edges over many further k-points): 9 s on 4 vCPUs (AMD EPYC)."]}}